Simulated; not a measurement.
{"title": "PH* → P* + H*, bridging the two atoms of one dimer (Si and Si) on Si(001)-2×1", "sort": "decomposition of an adsorbed fragment", "process": "epitaxy on Si from the vapour, or its doping, pretreatment or contamination", "equation": "PH* → P* + H*", "surface": "Si(001)-2×1: rows of dimers, eight to a cell. It is clean but for the reacting site. The site is the two atoms of one dimer (Si and Si), which the group bridges. In the equation, * marks a group on the surface.", "series": [{"series": "decomposition of an adsorbed fragment, as the reaction changes (crystal: Si; face: (001)-2×1; cover of the other sites: none; bridging the two atoms of one dimer (Si and Si))", "what_changes": "the reaction", "here": "PH* → P* + H*"}, {"series": "decomposition of an adsorbed fragment, as the crystal changes (reaction: PH* → P* + H*; face: (001)-2×1; cover of the other sites: none; site: the two atoms of one dimer, bridged)", "what_changes": "the crystal", "here": "Si, bridging the two atoms of one dimer (Si and Si)"}, {"series": "decomposition of an adsorbed fragment, as the crystal changes (reaction: PH* → P* + H*; face: (001)-2×1; cover of the other sites: none; strain: that of growth on Si; bridging the two atoms of one dimer (Si and Si))", "what_changes": "the crystal", "here": "Si"}, {"series": "decomposition of an adsorbed fragment, as the site changes (reaction: PH* → P* + H*; crystal: Si; face: (001)-2×1; cover of the other sites: none)", "what_changes": "the site", "here": "bridging the two atoms of one dimer (Si and Si)"}, {"series": "decomposition of an adsorbed fragment, as the top layers change (reaction: PH* → P* + H*; crystal: Si; face: (001)-2×1; cover of the other sites: none; site: the two atoms of one dimer, bridged)", "what_changes": "the top layers", "here": "the crystal's own, bridging the two atoms of one dimer (Si and Si)"}], "method": {"slab": "The slab has 7 atomic layers, and was built at the bulk's r²SCAN+rVV10 lattice constants. Its lowest two layers are held, as is the underside's ending of H. The top's reconstruction and cover were chosen, and weren't tested against others. For this record DFT relaxed all but the 64 held atoms of the slab's 146 (Si₁₁₂PH₃₃), in a periodic cell of 15.37 by 15.37 Å at 90° (2.36 nm²) that is 22.5 Å high.", "dft": "Plane-wave PAW DFT in our DFT code, with a cutoff of 510 eV (around which the plane waves fade out), the single k-point (0.25, 0.25), Gaussian smearing of 0.02 eV and a dipole correction. Structures were converged on r²SCAN+rVV10's own forces, to 0.03 eV/Å unless a doubt says otherwise, by our optimiser, in which a learned potential only chooses the next point. Each energy is then a single point with a search for lower electronic states, magnetic ones included. The values in HSE06-D3(BJ), rev-vdW-DF2 and RPBE are such single points on r²SCAN+rVV10's structures, and not those methods' own minima or saddles. RPBE has no dispersion term, so can put a state that dispersion binds, as it does a large adsorbed molecule, far too high.", "search": "Paths were searched with the potential PET-MAD (PET-MAD-S 1.6, learned from r²SCAN without spin), with D3(BJ) added. From 4 choices of reacting atoms it relaxed 101 poses with the bonds half made, tried to climb from 7 of them to saddles, and drove the bonds from 10 other starts, and found 14 paths, repeats included. 2 of the lowest paths were then tried in DFT. The record gives one that runs downhill from the gas if there is one, and otherwise the lowest, preferring those without side reactions. Each saddle has a negative curvature in DFT, and was followed down on both sides. A lower path, or another reaction altogether, may exist.", "zero_point_terms": "They are harmonic, from the vibrations of 8 atoms at and around the reacting bonds, with all the others held. Each is for r²SCAN+rVV10's own states, and needn't suit a method whose value is between others.", "warnings": "The optimiser's points go through the program's interface for dynamics, which can warn of a trajectory's energy whenever the search jumps to an unrelated structure. A real change of electronic state at a given structure shows against its single point, and is then listed as a doubt."}, "known_errors": ["This sort of step missed our check against measurements. Against a barrier that we estimated from the measured lifetime of SiH₃ on Si(001) and an assumed prefactor, with zero-point terms added and the lowest of our mechanisms, r²SCAN+rVV10 was 0.34 eV too low (36% of its size). On the same structures the error was 0.34 eV (37%) in HSE06-D3(BJ), 0.53 eV (56%) in rev-vdW-DF2, 0.40 eV (43%) in RPBE.", "In 94 random steps of this kind, a second search with two to four times the tries found a path more than 0.1 eV lower, or one with no barrier, in 6, where barriers averaged 1.0 eV. Six slower ones hadn't ended, and neither search can find a mechanism that wasn't among its routes.", "On our structures, mostly of non-metals, VASP's single points repeated 133 of r²SCAN+rVV10's barriers to 0.008 eV on average (1% of their mean size), and 159 reaction energies to 0.012 eV (1%). A finer k-mesh moved such values by under 0.01 eV on average (under 1%), and by 0.17 eV at most.", "Energies are electronic ones, extrapolated to no smearing, with no zero-point, thermal or entropy terms and no spin–orbit coupling. They hold for this slab and coverage, and the slab's size wasn't varied for this case."], "doubts": ["Some of these results are doubtful; see the notes after them."], "reacting_bonds": {"site_and_mechanism": "the group's H moves to a surface Si atom that is two bonds from its site", "bonds_to_form": ["H146–Si8"], "bonds_to_break": ["P145–H146"]}, "outcome": "One saddle was found on the path.", "values": [{"quantity": "barrier", "definition": "The energy of the saddle less that of the surface before the step.", "eV": {"r²SCAN+rVV10": 0.91, "HSE06-D3(BJ)": 1.09, "rev-vdW-DF2": 0.86, "RPBE": 0.89}, "agreement": "The slab's 3 methods with dispersion span 0.23 eV, or 25% of r²SCAN+rVV10's value.", "zero_point_term_to_add_eV": {"r²SCAN+rVV10": -0.09}}, {"quantity": "reverse barrier", "definition": "The energy of the saddle less that of the path's end.", "eV": {"r²SCAN+rVV10": 0.96, "HSE06-D3(BJ)": 0.97, "rev-vdW-DF2": 0.75, "RPBE": 0.77}, "agreement": "The slab's 3 methods with dispersion span 0.22 eV, or 23% of r²SCAN+rVV10's value.", "zero_point_term_to_add_eV": {"r²SCAN+rVV10": -0.08}}, {"quantity": "reaction energy", "definition": "The energy of the path's end less that of the surface before the step. It's negative where the step releases energy. The product is the minimum in which this path ends, and may not be the lowest.", "eV": {"r²SCAN+rVV10": -0.05, "HSE06-D3(BJ)": 0.12, "rev-vdW-DF2": 0.11, "RPBE": 0.11}, "agreement": "The slab's 3 methods with dispersion disagree on the sign, and span 0.17 eV. RPBE, without dispersion, has the opposite sign to r²SCAN+rVV10.", "zero_point_term_to_add_eV": {"r²SCAN+rVV10": -0.01}}], "rate_constants": {"about": "log₁₀ of rates in s⁻¹ over one saddle at one site, by harmonic transition-state theory. Each takes its method's energies, and r²SCAN+rVV10's quantum vibrations of the atoms that the zero-point terms cover, with those under 50 cm⁻¹ raised to that. The spread is that of the methods with dispersion. It isn't the whole error, since tunnelling, other paths, anharmonic motion and the other atoms' entropy are left out. None is given where a barrier is too low for the theory, or from a molecule that the method binds by under 3kT. They haven't been checked against measurements, and aren't rates of growth or etching.", "tables": [{"of": "From the surface before the step over the saddle.", "rates": [{"celsius": 400, "log10_per_second": {"r²SCAN+rVV10": 6.6, "HSE06-D3(BJ)": 5.2, "rev-vdW-DF2": 6.9, "RPBE": 6.7}, "spread_in_decades": 1.7}, {"celsius": 600, "log10_per_second": {"r²SCAN+rVV10": 8.0, "HSE06-D3(BJ)": 6.9, "rev-vdW-DF2": 8.3, "RPBE": 8.1}, "spread_in_decades": 1.4}, {"celsius": 800, "log10_per_second": {"r²SCAN+rVV10": 8.9, "HSE06-D3(BJ)": 8.1, "rev-vdW-DF2": 9.1, "RPBE": 9.0}, "spread_in_decades": 1.0}, {"celsius": 1000, "log10_per_second": {"r²SCAN+rVV10": 9.6, "HSE06-D3(BJ)": 8.8, "rev-vdW-DF2": 9.7, "RPBE": 9.6}, "spread_in_decades": 0.9}]}, {"of": "Backwards from the path's end over the saddle.", "rates": [{"celsius": 400, "log10_per_second": {"r²SCAN+rVV10": 6.2, "HSE06-D3(BJ)": 6.0, "rev-vdW-DF2": 7.7, "RPBE": 7.5}, "spread_in_decades": 1.7}, {"celsius": 600, "log10_per_second": {"r²SCAN+rVV10": 7.7, "HSE06-D3(BJ)": 7.6, "rev-vdW-DF2": 8.9, "RPBE": 8.8}, "spread_in_decades": 1.3}, {"celsius": 800, "log10_per_second": {"r²SCAN+rVV10": 8.7, "HSE06-D3(BJ)": 8.6, "rev-vdW-DF2": 9.7, "RPBE": 9.6}, "spread_in_decades": 1.1}, {"celsius": 1000, "log10_per_second": {"r²SCAN+rVV10": 9.4, "HSE06-D3(BJ)": 9.3, "rev-vdW-DF2": 10.2, "RPBE": 10.1}, "spread_in_decades": 0.9}]}]}, "notes": ["A separate search over sites and conformers found no product of this equation alone that lies more than 0.05 eV below this path's.", "HSE06-D3(BJ)'s values are less sure, since the program warned of the surface before the step, the saddle and the path's end (dispersion reference change)."], "states": {"about": "All of these are r²SCAN+rVV10's, unless a key names another method. An atom's number is its place in the cell, and a bonded neighbour is any atom within about 1.3 times the sum of the covalent radii, which at a saddle can be a mere contact. Energies count from the surface before the step, with any arriving gas far away. An imaginary wavenumber is from DFT's curvature along a direction that the optimiser's model gave, so its size is a lower limit. Stiff vibrations are the harmonic ones above 1300 cm⁻¹, of the atoms around the reacting bonds alone. Bader's charges are left out where their basins were doubtful, and on a slab with covalent bonds between like atoms, where their signs can mislead. Löwdin's are on another scale, and are too positive by the electrons that their orbitals miss, as their mean shows. Atoms' moments are Hirshfeld's. A slab's gap and edges are those of the whole thin slab at its k-points, surface states and underside included, so they aren't the material's own. Those points omit Γ, so they can overstate even the slab's gap, and serve only to compare states. The dipole is the whole cell's, and is positive where its positive end is on top.", "in_order": [{"state": "the surface before the step", "is": "a minimum", "energy_eV": 0.0, "lengths_Å": {"H146–Si8": 5.59, "P145–H146": 1.43}, "stiff_vibrations_per_cm": [2321], "bonded_neighbours_Å": {"Si8": "Si7 2.33, Si20 2.38, Si24 2.39", "P145": "H146 1.43, Si11 2.28, Si12 2.30", "H146": "P145 1.43"}, "loewdin_charges_e": {"Si8": -0.12, "P145": -0.03, "H146": 0.05, "mean of all atoms": 0.04}, "gap_eV": {"r²SCAN+rVV10": 0.58, "HSE06-D3(BJ)": 0.96}, "band_edges_from_the_vacuum_eV": {"r²SCAN+rVV10": {"highest_filled": -5.28, "lowest_empty": -4.7}, "HSE06-D3(BJ)": {"highest_filled": -5.46, "lowest_empty": -4.49}}, "dipole_e_Å": -0.29}, {"state": "the path's start", "is": "a minimum", "energy_eV": 0.0, "lengths_Å": {"H146–Si8": 3.29, "P145–H146": 1.43}}, {"state": "the saddle", "is": "a saddle", "energy_eV": 0.91, "lengths_Å": {"H146–Si8": 1.68, "P145–H146": 2.05}, "angles_deg": {"P145–H146–Si8": 145}, "imaginary_wavenumber_per_cm": 770, "bonded_neighbours_Å": {"Si8": "H146 1.68, Si7 2.34, Si24 2.35, Si20 2.43", "P145": "Si12 2.23, Si11 2.24", "H146": "Si8 1.68"}, "loewdin_charges_e": {"Si8": 0.01, "P145": -0.15, "H146": 0.01, "mean of all atoms": 0.04}, "gap_eV": {"r²SCAN+rVV10": 0.44, "HSE06-D3(BJ)": 0.81}, "dipole_e_Å": -0.37}, {"state": "the path's end", "is": "a minimum", "energy_eV": -0.05, "lengths_Å": {"H146–Si8": 1.49, "P145–H146": 3.9}, "stiff_vibrations_per_cm": [2179], "bonded_neighbours_Å": {"Si8": "H146 1.49, Si24 2.36, Si20 2.36, Si7 2.39", "P145": "Si11 2.18, Si12 2.19", "H146": "Si8 1.49"}, "loewdin_charges_e": {"Si8": 0.19, "P145": -0.17, "H146": -0.03, "mean of all atoms": 0.04}, "moments_muB": {"cell": 0.0, "Si7": -0.56, "P145": 0.32, "Si12": 0.14, "Si11": 0.13}, "gap_eV": {"r²SCAN+rVV10": 0.5, "HSE06-D3(BJ)": 0.84}, "dipole_e_Å": -0.35}]}, "structures": {"about": "Positions in Å of the reacting groups and the atoms that hold them, with the vacuum along +z. The slab is periodic in its plane, so two bonded atoms may be printed a cell apart. The minima and saddles are r²SCAN+rVV10's.", "the path's start": "Si7 8.74 3.78 14.55; Si8 10.95 3.84 15.27; Si11 8.51 7.68 14.85; Si12 10.87 7.69 14.84; Si20 11.43 2.02 13.81; Si24 11.42 5.66 13.80; P145 9.68 7.78 16.81; H146 9.68 6.37 16.96", "the saddle": "Si7 8.56 3.76 14.49; Si8 10.78 4.05 15.17; Si11 8.56 7.53 14.96; Si12 10.90 7.65 14.85; Si20 11.47 2.08 13.92; Si24 11.44 5.73 13.65; P145 9.85 7.11 16.75; H146 10.46 5.19 16.36", "the path's end": "Si7 8.40 3.82 14.93; Si8 10.79 3.85 15.02; Si11 8.40 7.66 14.93; Si12 10.87 7.69 14.91; Si20 11.43 1.96 13.76; Si24 11.48 5.74 13.78; P145 9.64 7.32 16.68; H146 11.33 3.81 16.41"}, "notes_on_the_results": {"doubts": ["A lower electronic state turned up at the path's end, and was relaxed there. The path itself was followed in a higher one."]}, "run_times": ["relaxations with the learned potential PET-MAD and D3(BJ) (146 atoms): 46 s on 8 vCPUs (AMD EPYC).", "r²SCAN+rVV10 relaxation in our DFT code, with the learned potential PET-MAD choosing the steps, 15 runs (146 atoms): 77 to 795 s each on 16 vCPUs (AMD EPYC, Intel Xeon).", "r²SCAN+rVV10 single point in our DFT code, with a search for lower electronic states, 18 runs (146 atoms): 192 to 719 s each on 16 vCPUs (AMD EPYC, Intel Xeon).", "search for the step's paths with the learned potential PET-MAD and D3(BJ) (146 atoms): 4,769 s on 16 vCPUs (AMD EPYC).", "r²SCAN+rVV10 search for saddles and their ends in our DFT code, with the learned potential PET-MAD choosing the steps (146 atoms): 867 s on 16 vCPUs (AMD EPYC).", "rev-vdW-DF2 single point in our DFT code, with a search for lower electronic states (146 atoms): 106 s on 16 vCPUs (AMD EPYC).", "RPBE single point in our DFT code, with a search for lower electronic states (146 atoms): 63 s on 16 vCPUs (AMD EPYC).", "HSE06-D3(BJ) single point in our DFT code, with a search for lower electronic states (146 atoms): 22 s on one H200.", "rev-vdW-DF2 single points on 2 structures in our DFT code, with a search for lower electronic states (146 atoms): 237 s on 16 vCPUs (AMD EPYC).", "RPBE single points on 2 structures in our DFT code, with a search for lower electronic states (146 atoms): 171 s on 16 vCPUs (AMD EPYC).", "HSE06-D3(BJ) single points on 2 structures in our DFT code, with a search for lower electronic states (146 atoms): 48 s on one H200.", "r²SCAN+rVV10 force constants by finite differences in our DFT code, 3 runs (146 atoms): 571 to 3,507 s each on 16 vCPUs (AMD EPYC).", "search for the lowest product with the learned potential PET-MAD and D3(BJ) (146 atoms): 390 s on 16 vCPUs (AMD EPYC)."]}